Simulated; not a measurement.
{"formula": "Ba3CeTh2N6", "space_group": "C2/m", "property": "spin–orbit splittings at the band edges", "method": {"name": "r²SCAN with spin–orbit coupling", "program": "dft", "known_error": "In our tests on 11 semiconductors with no atom heavier than tellurium, r²SCAN's split-off energies were typically 5% under the measured ones (in Carrier and Wei, arXiv:cond-mat/0403409), while its gaps are usually too narrow, and its spin splittings have had only one test against measurement (Sakano et al., arXiv:1205.3005)."}, "notes": ["The bands, and so the gap, were made self-consistent with spin–orbit coupling, with no atom moved.", "The crystal has an inversion, which with time reversal keeps every level twofold, so no band's spins are split.", "Coordinates of k are in the reciprocal axes of the conventional cell.", "The remaining notes are on the crystal's structure and ground state.", "The ground state's two gaps alone don't show whether spin–orbit coupling has inverted the bands.", "With spin–orbit coupling a gap in r²SCAN is usually too narrow, unless the bands are inverted, so it needn't be nearer the real one than the gap without."], "caution": "Some of these results are doubtful; see the notes after them.", "values": {"r²SCAN_gap_without_the_coupling_eV": 0.37, "r²SCAN_gap_with_the_coupling_eV": 0.2, "valence_top_at": "zone-boundary point k = (0, 1, 0)", "conduction_bottom_at": "zone-boundary point k = (0, 1, 0)", "valence_spin_splitting_meV": 0, "valence_spin_splitting_coefficient_α_eV_Å": 0, "conduction_spin_splitting_meV": 0, "conduction_spin_splitting_coefficient_α_eV_Å": 0}, "structure": {"cell": {"a": 6.49, "b": 11.243, "c": 6.774, "beta": 108.59}, "sites": [["Ba", "2a", 0, 0, 0], ["Ba", "4g", 0, 0.3355, 0], ["Ce", "2d", 0, 0.5, 0.5], ["Th", "4h", 0, 0.1669, 0.5], ["N", "4i", 0.2349, 0, 0.6939], ["N", "8j", 0.2293, 0.3351, 0.6942]], "relaxed_in": "r²SCAN", "starting_structure": "a calculated one from the Alexandria database"}, "ground_state": {"method": "r²SCAN", "program": "dft", "energy_above_hull_meV_per_atom": 33, "magnetic_order": "none"}, "notes_on_the_results": {"notes": ["In so narrow a gap the coupling may have inverted the bands, which this calculation doesn't check.", "Without the coupling, neither edge is a threefold level that lies clear of the other bands, so no split-off energy is given.", "The remaining notes are on the crystal's structure and ground state.", "In r²SCAN, a gap as narrow as this crystal's is often half the real one, or less."]}, "run_times": {"this_property": ["r²SCAN+SOC single point with band energies (12 atoms, 80 k-points, with a search for the band edges over many further k-points): 41 s on 16 vCPUs (Intel Xeon)."]}}